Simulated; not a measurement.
{"formula": "MnNi5Rh2", "space_group": "Pbam", "property": "Bader charges", "method": {"name": "r²SCAN, with Bader's analysis of the density", "program": "our DFT code", "known_error": "In our tests on over 100 crystals, our DFT code's and VASP's mean charges of an element differed by 0.01 e in the median, and by about 0.3 e at most, in perchlorates, where our DFT code's match a calculation with all the electrons."}, "notes": ["Sites are numbered by element in the order of the structure's list, and are given only where an element's atoms differ by 0.05 e or more.", "A Bader charge is not an oxidation state: in a salt it's usually smaller, and in an alloy it also counts how the atoms share the space.", "Our own script averages the atoms' charges, and gives any maximum of the density on a bond between two like atoms of a non-metal or metalloid to those atoms.", "Electrons between the atoms, as in an electride, count as an atom's unless the density has a maximum there.", "The remaining notes are on the crystal's structure and ground state.", "r²SCAN can give a metal moments that are too large, or that the real one lacks, and can choose the wrong order."], "values": {"mean_charges_e": {"Mn": 0.77, "Ni": 0.03, "Rh": -0.47}, "charges_of_unlike_sites_e": {"Ni1": 0.01, "Ni2": 0.08, "Ni3": 0.01}, "mean_basin_volumes_Å3": {"Mn": 10.0, "Ni": 10.9, "Rh": 15.1}}, "structure": {"cell": {"a": 5.128, "b": 10.299, "c": 3.594}, "sites": [["Mn", "2a", 0, 0, 0], ["Ni", "2c", 0, 0.5, 0], ["Ni", "4g", 0.0031, 0.2501, 0], ["Ni", "4h", 0.2457, 0.626, 0.5], ["Rh", "4h", 0.2536, 0.8721, 0.5]], "relaxed_in": "r²SCAN", "starting_structure": "a calculated one from the Alexandria database"}, "ground_state": {"method": "r²SCAN", "program": "our DFT code", "energy_above_hull_meV_per_atom": 49, "magnetic_order": "ferromagnetic"}, "run_times": {"this_property": ["Our DFT code, r²SCAN single point with Bader charges (16 atoms, 448 k-points, spin-polarised): 3.1 min on 16 vCPUs (Intel Xeon)."]}}